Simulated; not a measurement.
{"formula": "Ti12Zn3Sn", "space_group": "Pmmm", "property": "electric field gradients and quadrupole couplings", "method": {"name": "r²SCAN", "program": "dft", "known_error": "In our tests on 74 crystals, none a known magnet or with a U, 83 quadrupole couplings lay typically 10% from the measured ones, but small ones can be far off, and in four salts with nearly degenerate d orbitals Fe's Mössbauer splittings were mostly 1.6 to 3 times too large."}, "notes": ["The gradients are for atoms at rest. Vzz is the tensor's principal value of largest size. A coupling is the size of eQVzz/h, for the isotope's tabulated quadrupole moment Q (Stone, IAEA, INDC(NDS)-0833, 2021). A site's number counts its element's sites in the structure's order.", "Spin–orbit coupling is left out, which can move the gradients at and beside Sn. In our tests it moved some heavy elements' by next to nothing, and Bi's in Bi₂Se₃ by over half.", "The gradients are those of the magnetic state, whose order, uneven filling of the orbitals or slight distortion can give a site a gradient or an asymmetry that the structure's symmetry forbids. Where it makes a site's atoms differ, the largest is given. An NQR line leaves out the hyperfine field of that order, which would split it."], "caution": "Some of these results are doubtful; see the notes after them.", "values": {"sites": {"Ti1": {"Vzz_1e21_V_per_m2": 3.65, "asymmetry": 0.01, "isotope": "49Ti", "quadrupole_coupling_size_MHz": 21.8, "highest_NQR_line_MHz": 4.67}, "Ti2": {"Vzz_1e21_V_per_m2": 3.16, "asymmetry": 0.19, "isotope": "49Ti", "quadrupole_coupling_size_MHz": 18.9, "highest_NQR_line_MHz": 4.03}, "Ti3": {"Vzz_1e21_V_per_m2": 4.84, "asymmetry": 0.03, "isotope": "49Ti", "quadrupole_coupling_size_MHz": 28.9, "highest_NQR_line_MHz": 6.2}, "Ti4": {"Vzz_1e21_V_per_m2": 1.95, "asymmetry": 0.38, "isotope": "49Ti", "quadrupole_coupling_size_MHz": 11.7, "highest_NQR_line_MHz": 2.46}, "Ti5": {"Vzz_1e21_V_per_m2": 3.77, "asymmetry": 0.23, "isotope": "49Ti", "quadrupole_coupling_size_MHz": 22.5, "highest_NQR_line_MHz": 4.81}, "Zn1": {"Vzz_1e21_V_per_m2": 0.15, "asymmetry": 0.37, "Vzz_axis": "along b", "isotope": "67Zn", "quadrupole_coupling_size_MHz": 0.436, "highest_NQR_line_MHz": 0.127}, "Zn2": {"Vzz_1e21_V_per_m2": -0.12, "asymmetry": 0.74, "Vzz_axis": "along a", "isotope": "67Zn", "quadrupole_coupling_size_MHz": 0.355, "highest_NQR_line_MHz": 0.098}, "Sn": {"Vzz_1e21_V_per_m2": 1.64, "asymmetry": 0.27}}}, "structure": {"cell": {"a": 5.091, "b": 5.098, "c": 10.199}, "sites": [["Ti", "2i", 0.2503, 0, 0], ["Ti", "2j", 0.2426, 0, 0.5], ["Ti", "2r", 0, 0.5, 0.1225], ["Ti", "2r", 0, 0.5, 0.3686], ["Ti", "4v", 0.5, 0.2484, 0.2436], ["Zn", "1f", 0.5, 0.5, 0], ["Zn", "2q", 0, 0, 0.2497], ["Sn", "1h", 0.5, 0.5, 0.5]], "relaxed_in": "r²SCAN", "starting_structure": "a calculated one from the Alexandria database"}, "ground_state": {"method": "r²SCAN", "program": "dft", "energy_above_hull_meV_per_atom": 21, "magnetic_order": "antiferromagnetic"}, "notes_on_the_results": {"notes": ["At Zn1, a coarser mesh of k-points changes the gradient by 24%.", "At Zn2, a coarser mesh of k-points changes the gradient by 9%.", "At Ti1, Ti2, Ti3, Ti4, Ti5 and Sn, a coarser mesh of k-points may change the gradient by up to a quarter, or by 0.04 × 10²¹ V/m² where it is small.", "The remaining notes are on the crystal's structure and ground state.", "DFT often gives a metal weak moments that the real one lacks, so this one's may not be real."]}, "run_times": {"this_property": ["r²SCAN single point with electric field gradients, 2 runs (32 atoms, spin-polarised): 2.2 min (192 k-points) and 3.3 min (108 k-points) on 16 vCPUs."]}}